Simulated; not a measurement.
{"material": "amorphous Zn₅₈Sn₂₅In₁₀Ge₇ oxide", "family": "amorphous oxide semiconductors", "design": {"base": "Zn", "second": "Sn", "second_percent": 25, "third": "Ge", "third_percent": 7, "fourth": "In", "fourth_percent": 10}, "nominal_atomic_percent": {"Ge": 2.95, "In": 4.22, "O": 57.81, "Sn": 10.55, "Zn": 24.47}, "method": "One cell of this glass, which learned potentials quenched from the melt and DFT then relaxed. One cell's values scatter about the glass's. Springs kept the hot anions from pairing. So fast a quench leaves more disorder than a real glass has, and the composition may really crystallise or unmix. VASP then calculated the cells in r²SCAN+rVV10 at one k-point, without spin. A cell counts as relaxed if no force is over 0.15 eV/Å. A learned potential proposes how the ions follow a strain or a field, and directions in which it slides are pinned. That can leave one cell's modulus a fifth too high. The moduli are Voigt's averages, an upper bound. Neighbours are counted within 1.32 times the cation's usual distance to its three nearest anions, and their means are over the cations. The mean bond length averages each kind of bond's median. The formation energy is from the elements' crystals and molecules, whose runs had their own cutoff and k-meshes, with no correction. The electrons' responses are plain r²SCAN's. The spectrum is of independent electrons on a finer mesh, with the empty bands raised by HSE06's shift. Tauc's line is fitted where α is 30,000 to 200,000 per cm, and no gap is given where it ends well below the cells' lowest transitions. The index is at 633 nm, from ε∞ in a finite field, with that spectrum's dispersion.", "check_against_measurements": {"summary": "Against measurements on dense films and bulk glasses of oxides and oxynitrides, this method's mean error, and its root-mean-square error in a change, were: density 1% low and 5% (45 cases); Young's modulus 18% low and 21% (29 cases); index 1% high and 3% (34 cases); dielectric constant κ 3% low and 37% (76 cases); Tauc gap 13% low and 23% (31 cases, and 1 with no value). Over amorphous materials of all sorts, they were 1% high and 2% for 50 bond lengths, and 1% high and 13% for 53 coordination numbers. No formation energy or thermal conductivity was compared.", "properties": {"density": {"bar": "met", "least_change_taken_as_resolved": "12%"}, "Young's modulus": {"bar": "missed, with an error in a change of 21% (23% among films), against a bar of 11% and 64% for predicting no change", "least_change_taken_as_resolved": "26%"}, "refractive index": {"bar": "missed, with an error in a change of 4.1% among films, against a bar of 3.5% and 19% for predicting no change", "least_change_taken_as_resolved": "7%"}, "dielectric constant κ": {"bar": "missed, with an error in a change of 37% (45% among films), against a bar of 15% and 90% for predicting no change", "least_change_taken_as_resolved": "57%"}, "mean bond length": {"bar": "missed, with an error in a change of 2.7% among films, against a bar of 2% and 22% for predicting no change", "least_change_taken_as_resolved": "4%"}, "mean coordination number": {"bar": "missed, with an error in a change of 13% (15% among films), against a bar of 10% and 69% for predicting no change", "least_change_taken_as_resolved": "17%"}}}, "atoms_in_the_cell": {"Ge": 3, "In": 4, "O": 56, "Sn": 10, "Zn": 24}, "density_g_per_cm3": 6.082, "youngs_modulus_gpa": 119.97, "mean_coordination": 4.951, "mean_bond_length_angstrom": 2.024, "formation_energy_ev_per_atom": -1.69, "bulk_modulus_gpa": 117.658, "shear_modulus_gpa": 45.099, "failures": [], "structure_from_the_learned_potential": {"cubic_cell_side_angstrom": 10.582, "positions_angstrom": {"Ge": [[1.819, 7.485, 9.708], [5.515, 0.43, 6.978], [7.355, 7.239, 7.847]], "In": [[0.105, 6.265, 7.225], [10.119, 3.176, 1.22], [10.168, 6.944, 1.854], [5.964, 8.26, 1.799]], "O": [[8.721, 6.938, 6.795], [10.447, 1.971, 5.565], [0.064, 0.219, 3.282], [1.816, 0.078, 8.392], [6.386, 1.539, 10.489], [6.02, 7.424, 6.7], [2.13, 3.153, 7.545], [7.491, 6.879, 1.409], [8.926, 10.417, 10.31], [2.616, 0.998, 2.578], [8.415, 3.759, 10.563], [0.851, 4.909, 5.769], [9.18, 7.047, 3.777], [0.517, 1.06, 0.752], [5.561, 1.925, 2.759], [3.444, 3.986, 1.726], [4.459, 6.742, 1.225], [9.854, 4.54, 8.14], [9.65, 1.766, 8.171], [7.132, 0.391, 7.62], [10.337, 8.951, 1.417], [2.232, 9.159, 0.269], [6.865, 3.397, 7.579], [4.115, 5.534, 6.782], [3.729, 7.966, 5.367], [4.579, 9.771, 7.811], [0.449, 3.112, 3.174], [5.757, 4.36, 4.843], [2.294, 8.796, 3.261], [8.608, 1.95, 2.152], [1.569, 6.598, 0.649], [9.658, 9.717, 6.368], [5.363, 9.593, 0.074], [7.658, 8.545, 8.937], [6.798, 5.924, 8.898], [2.358, 0.281, 5.448], [0.794, 7.841, 6.026], [1.211, 3.644, 10.564], [3.054, 2.901, 4.637], [7.736, 1.585, 5.07], [9.431, 4.985, 2.174], [4.895, 9.788, 2.792], [4.588, 1.814, 7.495], [9.632, 6.596, 10.375], [0.481, 8.249, 8.808], [1.197, 6.223, 3.166], [4.487, 4.175, 9.575], [3.375, 7.941, 9.029], [3.626, 1.233, 10.435], [5.349, 0.03, 5.282], [7.495, 9.868, 2.51], [8.485, 4.364, 4.518], [6.267, 4.424, 2.087], [3.68, 5.532, 3.889], [1.667, 5.92, 8.723], [6.286, 7.034, 3.777]], "Sn": [[1.45, 10.024, 1.899], [9.153, 0.03, 1.753], [7.687, 5.698, 3.122], [2.849, 5.957, 2.078], [1.423, 1.65, 4.166], [4.582, 3.554, 3.408], [5.085, 6.314, 5.155], [3.702, 9.768, 4.359], [8.857, 0.87, 6.571], [3.585, 9.944, 9.596]], "Zn": [[1.879, 7.352, 4.595], [0.25, 3.279, 7.024], [5.508, 4.736, 7.946], [7.24, 3.551, 5.764], [4.18, 7.812, 7.333], [2.735, 4.326, 6.0], [5.041, 0.655, 1.292], [10.514, 4.905, 4.062], [7.055, 2.791, 1.219], [8.377, 3.317, 8.704], [2.399, 2.339, 0.953], [5.148, 5.055, 0.571], [0.125, 0.716, 9.463], [9.143, 2.542, 3.976], [6.567, 0.494, 3.738], [9.397, 8.507, 9.829], [2.594, 4.193, 9.102], [0.887, 9.42, 7.162], [7.033, 10.358, 9.661], [0.116, 5.091, 9.821], [7.911, 5.701, 10.492], [5.064, 2.308, 9.352], [2.69, 1.364, 7.166], [9.379, 8.145, 5.286]]}}, "structure_relaxed_by_dft": {"cubic_cell_side_angstrom": 10.573, "positions_angstrom": {"Ge": [[1.816, 7.487, 9.701], [5.513, 0.439, 6.968], [7.35, 7.242, 7.831]], "In": [[0.108, 6.278, 7.226], [10.107, 3.165, 1.221], [10.171, 6.932, 1.85], [5.951, 8.249, 1.791]], "O": [[8.718, 6.936, 6.78], [10.44, 1.974, 5.565], [0.064, 0.21, 3.282], [1.823, 0.077, 8.39], [6.383, 1.541, 10.486], [6.015, 7.432, 6.681], [2.122, 3.154, 7.54], [7.462, 6.863, 1.391], [8.929, 10.428, 10.307], [2.63, 0.969, 2.605], [8.406, 3.748, 10.563], [0.851, 4.918, 5.772], [9.166, 7.054, 3.757], [0.551, 1.071, 0.752], [5.56, 1.92, 2.763], [3.43, 3.971, 1.728], [4.442, 6.742, 1.225], [9.828, 4.553, 8.132], [9.649, 1.772, 8.174], [7.134, 0.39, 7.614], [10.327, 8.939, 1.414], [2.221, 9.154, 0.255], [6.851, 3.381, 7.576], [4.104, 5.549, 6.78], [3.726, 7.963, 5.358], [4.582, 9.764, 7.801], [0.456, 3.104, 3.168], [5.744, 4.355, 4.857], [2.293, 8.761, 3.241], [8.603, 1.94, 2.155], [1.567, 6.6, 0.654], [9.657, 9.715, 6.359], [5.366, 9.579, 0.072], [7.655, 8.55, 8.926], [6.788, 5.922, 8.883], [2.34, 0.266, 5.454], [0.799, 7.839, 6.012], [1.205, 3.658, 10.569], [3.049, 2.895, 4.64], [7.724, 1.581, 5.072], [9.418, 4.976, 2.162], [4.886, 9.769, 2.784], [4.581, 1.826, 7.488], [9.622, 6.601, 10.364], [0.478, 8.241, 8.782], [1.189, 6.197, 3.163], [4.491, 4.177, 9.568], [3.385, 7.927, 9.03], [3.627, 1.225, 10.432], [5.328, 0.043, 5.27], [7.486, 9.847, 2.515], [8.475, 4.356, 4.509], [6.252, 4.421, 2.099], [3.677, 5.532, 3.886], [1.671, 5.916, 8.714], [6.273, 7.027, 3.759]], "Sn": [[1.45, 10.008, 1.896], [9.141, 0.018, 1.76], [7.68, 5.696, 3.112], [2.841, 5.938, 2.074], [1.42, 1.645, 4.172], [4.578, 3.548, 3.409], [5.081, 6.317, 5.148], [3.686, 9.757, 4.346], [8.858, 0.874, 6.572], [3.597, 9.931, 9.586]], "Zn": [[1.883, 7.316, 4.593], [0.24, 3.285, 7.032], [5.498, 4.736, 7.931], [7.234, 3.542, 5.762], [4.164, 7.784, 7.329], [2.728, 4.33, 5.997], [5.036, 0.654, 1.299], [10.501, 4.891, 4.069], [7.04, 2.784, 1.237], [8.363, 3.318, 8.702], [2.391, 2.326, 0.95], [5.162, 5.066, 0.562], [0.151, 0.709, 9.45], [9.134, 2.533, 3.979], [6.561, 0.486, 3.743], [9.393, 8.51, 9.82], [2.594, 4.191, 9.099], [0.912, 9.428, 7.126], [7.034, 10.358, 9.651], [0.111, 5.093, 9.812], [7.906, 5.691, 10.471], [5.065, 2.31, 9.344], [2.686, 1.367, 7.163], [9.388, 8.145, 5.269]]}}, "run_times": ["melt and quench on the learned potential PET-MAD-S 1.6 (with VASP's single points, to correct its pressure), 6 runs (97 to 102 atoms): 3,416 to 5,044 s each on 16 vCPUs (AMD EPYC, Intel Xeon).", "r²SCAN+rVV10 relaxation in VASP, 6 runs (97 to 102 atoms): 811 to 1,613 s each on 16 vCPUs (AMD EPYC, Intel Xeon).", "r²SCAN response to a field in VASP, 4 runs (97 to 102 atoms): 1,650 to 3,683 s each on 16 vCPUs (AMD EPYC, Intel Xeon).", "r²SCAN+rVV10 force constants in VASP, 4 runs (97 to 102 atoms): 1,892 to 2,963 s each on 16 vCPUs (AMD EPYC, Intel Xeon).", "r²SCAN+rVV10 elastic constants in VASP, 6 runs (97 to 102 atoms): 2,598 to 3,419 s each on 16 vCPUs (AMD EPYC, Intel Xeon).", "HSE06 levels in VASP, 4 runs (97 to 102 atoms): 351 to 401 s each on 16 vCPUs (AMD EPYC).", "r²SCAN optical spectrum in VASP, 4 runs (97 to 102 atoms): 1,501 to 2,147 s each on 16 vCPUs (AMD EPYC, Intel Xeon)."]}